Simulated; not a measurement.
{"formula": "BiNiO3", "space_group": "P2_1/m", "property": "band gap", "method": {"name": "HSE06, without phonons or spin–orbit coupling, but for the values that name the coupling", "program": "dft", "known_error": "In our tests on 44 magnetic insulators of 3d metals, HSE06 missed the measured gap, mostly an edge of absorption, by 0.7 eV on average, and was usually too wide."}, "notes": ["That is with the moments along c, and is only an estimate, since a magnet's band edges may be other states in the two methods.", "Coordinates of k are in the reciprocal axes of the conventional cell.", "The remaining notes are on the crystal's structure and ground state.", "r²SCAN+U can choose the wrong magnetic order, or give one to a crystal that really has none."], "structure": {"cell": {"a": 5.318, "b": 7.748, "c": 5.621, "beta": 90.49}, "sites": [["Bi", "2e", 0.0173, 0.25, 0.449], ["Bi", "2e", 0.4704, 0.25, 0.9333], ["Ni", "2a", 0, 0, 0], ["Ni", "2d", 0.5, 0, 0.5], ["O", "2e", 0.6121, 0.25, 0.5728], ["O", "2e", 0.8515, 0.25, 0.0304], ["O", "4f", 0.199, 0.0685, 0.7061], ["O", "4f", 0.3207, 0.0668, 0.1816]], "relaxed_in": "r²SCAN+U (U = 2.4 eV on Ni)", "starting_structure": "a calculated one from the Materials Project"}, "values": {"band_gap_eV": 1.49, "gap_type": "indirect, but nearly direct", "valence_top_at": "zone-boundary point k = (0.5, 0, 0)", "conduction_bottom_at": "zone-boundary point k = (0, 0, 0.5)", "least_direct_gap_eV": 1.51, "least_direct_gap_at": "zone-boundary point k = (0.5, 0, 0)", "band_gap_with_spin_orbit_eV": 1.5, "sizes_of_the_largest_moments_within_atomic_spheres_μB": {"Ni": 1.68}}, "measured": ["Measured on BiNiO3 (triclinic distorted perovskite, P-1): band gap 1.1 eV (powder, soft X-ray emission and absorption).", "Measured on NiBiO3 (P-1): ordered moment 1.76 μB (for Ni, 5 K, neutron powder diffraction)."], "ground_state": {"method": "r²SCAN+U", "program": "dft", "energy_above_hull_meV_per_atom": 33, "band_gap_eV": 0.81, "band_gap_with_spin_orbit_eV": 0.81, "magnetic_order": "antiferromagnetic"}, "notes_on_the_results": {"notes": ["The gap with spin–orbit coupling is HSE06's, plus the 0.01 eV that the coupling adds to the gap in r²SCAN+U on this structure.", "The coupling changes the ground state's gap, and its direct gaps on average, by so little that the bands are taken not to be inverted by it."]}, "run_times": {"this_property": ["HSE06 single point with band energies (20 atoms, 45 k-points, bands at 13 k-points, spin-polarised): 1.9 min on 16 vCPUs (AMD EPYC)."]}}